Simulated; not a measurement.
{"formula": "Hf2TiRu3", "space_group": "P4/mmm", "property": "Mössbauer parameters", "of": {"nucleus": "99Ru"}, "method": {"name": "r²SCAN", "program": "dft", "known_error": "In our tests its isomer shifts missed 11 measured ones by 0.06 mm/s on average, of a range of 1.9."}, "notes": ["The parameters are for atoms at rest. Velocities are for the γ ray of 89.4 keV. The coupling is eQVzz, for the excited level's tabulated quadrupole moment Q of +231 mb (Stone, IAEA, INDC(NDS)-0833, 2021). A site's number counts its element's sites in the structure's order.", "The isomer shift is against Ru metal, from the density at the nucleus by a straight line that is fitted to the measured shifts of 11 sites. Four of those are complex ions, which we calculated in salts of our own choice. We haven't compared this nucleus's calculated couplings with measured ones.", "Spin–orbit coupling is left out, which can move the gradients at and beside Hf. In our tests it moved some heavy elements' by next to nothing, and Bi's in Bi₂Se₃ by over half."], "structure": {"cell": {"a": 3.179, "c": 9.536}, "sites": [["Hf", "2g", 0, 0, 0.329], ["Ti", "1a", 0, 0, 0], ["Ru", "1d", 0.5, 0.5, 0.5], ["Ru", "2h", 0.5, 0.5, 0.1575]], "relaxed_in": "r²SCAN", "starting_structure": "a calculated one from the Alexandria database"}, "values": {"sites": {"Ru1": {"isomer_shift_mm_per_s": -0.06, "quadrupole_coupling_mm_per_s": 0.19, "Vzz_1e21_V_per_m2": 2.47, "asymmetry": 0, "Vzz_axis": "along c"}, "Ru2": {"isomer_shift_mm_per_s": -0.05, "quadrupole_coupling_mm_per_s": -0.09, "Vzz_1e21_V_per_m2": -1.12, "asymmetry": 0, "Vzz_axis": "along c (towards a neighbouring Ru)"}}, "mean_isomer_shift_mm_per_s": -0.06}, "ground_state": {"method": "r²SCAN", "program": "dft", "energy_above_hull_meV_per_atom": 26, "magnetic_order": "none"}, "notes_on_the_results": {"notes": ["By Löwdin's projections, Ru1's d orbitals hold 7.42 electrons, and dxy + dx²−y² − (dxz + dyz)/2 − dz² is +0.02, with z along the axis of Vzz; Ru2's d orbitals hold 7.42 electrons, and dxy + dx²−y² − (dxz + dyz)/2 − dz² is −0.02, with z along the axis of Vzz. These counts move charge from anions to cations, so they compare only between sites with like neighbours, and to about 0.03 electron. A positive imbalance makes Vzz more positive, but uneven p orbitals, which aren't counted, often outweigh it."]}, "run_times": {"this_property": ["r²SCAN single point with electric field gradients (6 atoms, 3,888 k-points): 17 s on 16 vCPUs (AMD EPYC).", "r²SCAN single point with electric field gradients (6 atoms, 1,960 k-points): 28 s on 4 vCPUs (AMD EPYC).", "r²SCAN single point (6 atoms, 968 k-points): 23 s on 4 vCPUs (AMD EPYC).", "Together these used 7.9 vCPU-minutes."]}}